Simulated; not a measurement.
{"formula": "CrMo2Se2S4", "space_group": "R3m", "property": "electronic permittivity and Born charges", "method": {"name": "HSE06 perturbation theory, with the ions held, on the structure from r²SCAN+rVV10, in its magnetic order and averaged over that order's domains", "program": "dft", "known_error": "In our tests of HSE06 on 15 magnetic insulators, beside four in which it gave no value or didn't finish, the electronic permittivity was typically 6% from the measured one, and no crystal's mean error was much over 10%, except in two compounds of Eu, whose values were 20 and 51% too high, but no tested crystal was made of layers or chains."}, "notes": ["The indices and the reflectance, at normal incidence, hold well below the gap and above the vibrations, and the polarisability is by Clausius and Mossotti's relation. A single permittivity is a mean over directions, and the single index and the reflectance follow from the mean electronic permittivity. The principal indices are listed lowest first, and the birefringence is their spread.", "Tensors have x along a and y in the plane of a and b, and a Born tensor is that of the atom at its site's listed position, with a row for each direction of the field. An element's sites are numbered in the structure's order.", "The structure's stability wasn't tested in HSE06.", "The remaining notes are on the crystal's structure and ground state.", "r²SCAN+rVV10 can choose the wrong magnetic order, or give one to a crystal that really has none."], "caution": "Some of these results are doubtful; see the notes after them.", "values": {"electronic_permittivity": 16.8, "refractive_index": 4.1, "principal_refractive_indices": [2.4, 4.729, 4.729], "birefringence": 2.329, "reflectance_below_the_gap": 0.37, "electronic_polarisability_Å3_per_formula_unit": 33.7, "electronic_permittivity_tensor": [[22.4, 0, 0], [0, 22.4, 0], [0, 0, 5.76]], "born_charges_e": [{"site": "Cr", "mean": -1.64, "tensor": [[-2.26, 0, 0], [0, -2.26, 0], [0, 0, -0.41]]}, {"site": "Mo1", "mean": -0.84, "tensor": [[-0.97, 0, 0], [0, -0.97, 0], [0, 0, -0.56]]}, {"site": "Mo2", "mean": -0.83, "tensor": [[-0.97, 0, 0], [0, -0.97, 0], [0, 0, -0.54]]}, {"site": "Se1", "mean": 0.83, "tensor": [[1.15, 0, 0], [0, 1.15, 0], [0, 0, 0.2]]}, {"site": "Se2", "mean": 0.82, "tensor": [[1.13, 0, 0], [0, 1.13, 0], [0, 0, 0.2]]}, {"site": "S1", "mean": 0.42, "tensor": [[0.48, 0, 0], [0, 0.48, 0], [0, 0, 0.3]]}, {"site": "S2", "mean": 0.41, "tensor": [[0.49, 0, 0], [0, 0.49, 0], [0, 0, 0.26]]}, {"site": "S3", "mean": 0.41, "tensor": [[0.49, 0, 0], [0, 0.49, 0], [0, 0, 0.27]]}, {"site": "S4", "mean": 0.41, "tensor": [[0.47, 0, 0], [0, 0.47, 0], [0, 0, 0.29]]}]}, "structure": {"cell": {"a": 3.203, "c": 56.737}, "sites": [["Cr", "3a", 0, 0, 0], ["Mo", "3a", 0, 0, 0.2213], ["Mo", "3a", 0, 0, 0.4454], ["Se", "3a", 0, 0, 0.3052], ["Se", "3a", 0, 0, 0.3615], ["S", "3a", 0, 0, 0.0849], ["S", "3a", 0, 0, 0.1394], ["S", "3a", 0, 0, 0.5274], ["S", "3a", 0, 0, 0.5819]], "relaxed_in": "r²SCAN+rVV10", "starting_structure": "a calculated one from the Alexandria database"}, "ground_state": {"method": "r²SCAN+rVV10", "program": "dft", "energy_above_hull_meV_per_atom": 62, "magnetic_order": "antiferromagnetic"}, "notes_on_the_results": {"notes": ["Those differ slightly, which adds to the error of any difference between the runs, and can by itself fail a check.", "The field's first k-mesh was too coarse, so HSE06's response is from a finer one.", "Where the gap without exact exchange is narrow or closed, as it is here, HSE06's electronic permittivity can be far off.", "The remaining notes are on the crystal's structure and ground state.", "The crystal's relaxation began in space group P3m1 with 9 atoms in the primitive cell, and didn't keep that symmetry.", "Calculated moments can open a gap as narrow as this crystal's in one that is really a metal, as r²SCAN's do in TaSe₂, though a real gap may also be wider."]}, "run_times": {"this_property": ["HSE06 single point (36 atoms, 12 k-points, spin-polarised): 2.4 min on 16 vCPUs (AMD EPYC).", "HSE06 DFPT permittivity and Born charges with their ground state (36 atoms, 12 k-points, spin-polarised): 2.9 h on 32 vCPUs (Intel Xeon).", "PBEsol+U single point, 4 runs (36 atoms, 16 k-points, spin-polarised): 31 s to 1.9 min each on 4 vCPUs (AMD EPYC), summing to 4.2 min.", "PBEsol+U single point (36 atoms, 60 k-points, spin-polarised): 40 s on 16 vCPUs (AMD EPYC).", "PBEsol+U search for the lowest filling of the orbitals (36 atoms, 9 k-points, spin-polarised, light settings): 6.7 min on 16 vCPUs (AMD EPYC).", "PBEsol+U single point with band energies, 3 runs (36 atoms, 60 k-points, spin-polarised): from 92 s (bands at 30 k-points) to 3.0 min (bands at 65 k-points) on 16 vCPUs (Intel Xeon), summing to 7.0 min.", "HSE06 DFPT permittivity and Born charges with their ground state (36 atoms, 60 k-points, further k-points of its own for the field's response, spin-polarised): 14 h on 32 vCPUs (Intel Xeon).", "Together these used 544 vCPU-hours."]}}